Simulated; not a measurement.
{"film": "amorphous Ga–Zn oxide (Ga:Zn = 1:5)", "defect": "one added H", "method": "Plane-wave PAW DFT in VASP 6.6.1, with the potentials In_d, Ga_d_GW, Zn, O and H, at 450 eV, in a periodic amorphous cell of about 72 metal atoms, made self-consistent at the one k-point (¼, ¼, ¼). Each run begins with a rough one in PBEsol, which in a charged cell gives a BRMIX warning, as it starts from neutral atoms. Every run is a single point at a structure that r²SCAN relaxed in our DFT code, in a cell that a learned potential had quenched. A defect's structure is a minimum from a search about one site. It needn't be the lowest there, nor its charge the stable one. The cell has one defect for about 100 O, and a uniform background cancels any charge. Its O are matched to the perfect film's by the least movement, which also names any vacant site, and a distance from the defect is from the nearest of that site and its H. r²SCAN and LAK are meta-GGAs, and HSE06 is a screened hybrid. A quadrupole coupling, as NMR sees it, is C_Q = eQV_zz/h, where V_zz is the largest principal value in size of the electric field gradient at the nucleus, with the atoms at rest and no spin. η is that tensor's asymmetry, from 0 to 1, and near 1 the sign of C_Q means little. Q is 2.85783 for ²H, −25.58 for ¹⁷O, 772 for ¹¹⁵In, 107 for ⁷¹Ga and 122 for ⁶⁷Zn, in mb (Pyykkö, Mol. Phys. 116, 1328, 2018), the last good to 8%. The cores are frozen, so their polarisation is left out. The atoms described are any H, any hydroxyl's O, the nearest metal to any H on metal and, where electrons are trapped, the nearby metal or pair of metals whose spheres gain most s electrons in r²SCAN. Beside an H, those must also match the metals that hold the electrons in our DFT code. If that leaves no O or no metal, the most changed one is added, which is that within 4 Å whose 1s level the defect moves most, up or down. In, Ga and Zn count as bonded to O within 2.65, 2.35 and 2.5 Å, and to H within 2.45, 2.2 and 2.25, and H to O within 1.3.", "film's_making": "The film is modelled by 7 cubic, periodic and stoichiometric cells of 150 atoms, with no surface and no hydrogen of their own. A learned potential cooled each from a melt, at 30 K/ps from 1,900 to 700 K, at no pressure. Most compositions were cooled more slowly, but those like this one then tend to crystallise. 1 more of this film's cells was dropped for beginning to crystallise. r²SCAN relaxed the cells to zero pressure, though a cube keeps a shear stress of about 1 GPa, and aged them: it put a vacancy (neutral, and +2) or a proton at each O, or a hydride beside each metal atom, relaxed, undid that and relaxed again, and kept any form that was over 0.04 eV lower with no O–O or metal–metal bond. A wider search can still find lower ones. A sputtered or ALD film isn't made so, and its structure may differ.", "known_errors": "Against PySCF's r²SCAN with all electrons in 11 small molecules, the gradients at In, Ga and Zn were on average 10 to 12% too small with the usual potentials, and 2 to 4% with semicore ones, which free the next s and p shells. With either they were about 4% too small at O, and 3% too large at H. In four cells of amorphous InGaZnO₄, semicore potentials raised In's by 10%, Ga's by 9% and Zn's by 4%. No value here is corrected for that. In five defects' cells with the usual potentials, a cutoff of 600 eV or four k-points moved an element's in r²SCAN by under 1% on average. No larger cell was tried, and no second code has repeated a film.", "lab_check": "Against seven measured couplings of Zn, Ga and O in crystalline oxides and hydroxides, r²SCAN's median miss was 20%, which misses our bar of 15%, LAK's 20% and HSE06's 18%. r²SCAN's were 20 to 26% too small at three Ga, 43% at the one Zn, and up to 17% too large at three O. With semicore potentials, which we tried afterwards, its median miss was 18%. We found none at In or H, or in a film.", "series": "Quadrupole couplings: added H atoms in amorphous Ga–Zn oxide (Ga:Zn = 1:5)", "cell": {"name": "cell 2, site 72", "atoms_with_no_defect": "Ga12 Zn60 O78", "side_Å": 12.43, "film's_density_g/cm³": 5.27}, "charge": "−1", "hydrogen_is": "a hydroxyl", "atoms_within_4_Å_of_the_defect_or_described_below,_by_their_numbers_in_this_cell,_xyz_in_Å": "H 150: 0.00 0.00 0.00; O 85: 0.84 0.04 0.51; O 107: -1.19 0.45 -1.26; Ga 7: 1.66 1.72 0.07; Zn 41: 0.37 0.20 2.47; Zn 35: -1.31 2.12 -0.31; Zn 15: 0.27 0.58 -2.55; O 132: 1.32 1.99 -1.70; Zn 27: -2.51 -0.82 -1.33; Zn 23: 1.60 -2.34 -1.21; O 122: 1.03 -1.23 -2.70; O 106: -1.36 -0.44 2.81; Ga 6: -0.11 3.00 1.57; O 72: 2.80 -2.14 0.35; O 101: 0.32 -3.08 1.80; O 145: -2.93 1.88 0.86; O 87: 3.29 1.24 0.70; Ga 0: 1.98 -2.40 2.06; O 96: 1.80 -0.91 3.17; O 140: 0.37 2.06 3.14; Zn 64: -2.78 0.72 2.44; O 146: 0.01 -3.66 -1.45; Zn 25: -1.08 -2.33 3.01; Zn 66: 3.92 -0.53 0.40; O 121: 1.64 3.55 0.77; Zn 52: -0.54 -2.34 -3.19", "about_this_form": ["A wider search in r²SCAN has since found a lower form at this site and charge.", "In r²SCAN this form's highest filled level lies over the conduction edge or within 0.3 eV of it, so in a larger cell the band may take its electrons.", "Its H is bonded as at charge +1, and metals nearby trap the two further electrons. Except in Ga-rich films with no In, such forms nearly always lie over their site's form at +1 in HSE06, even with the Fermi level at the conduction edge.", "The film doesn't go back once this defect is undone, so its changes include a lasting rearrangement."], "nuclei": [{"nucleus": "²H of atom 150", "is": "a hydroxyl's H", "neighbours_(and_how_many_O_each_metal_has)": "nearest O at 0.985 and 1.79 Å; its O has Ga at 1.92 Å (4 O), Zn at 2.01 Å (4 O)", "C_Q_MHz": {"r²SCAN": 0.23, "LAK": 0.228, "HSE06": 0.231}, "η": {"r²SCAN": 0.03, "LAK": 0.03, "HSE06": 0.03}}, {"nucleus": "¹⁷O of atom 85", "is": "a hydroxyl's O", "neighbours_(and_how_many_O_each_metal_has)": "Ga at 1.92 Å (4 O), Zn at 2.01 Å (4 O); H at 0.985 Å", "from_the_defect_Å": 0.99, "in_the_perfect_film": "Ga at 1.86 Å (4 O), Ga at 1.89 Å (4 O), Zn at 2.02 Å (4 O), Zn at 2.06 Å (4 O)", "moved_from_there_Å": 1.7, "in_the_perfect_film_in_r²SCAN": {"C_Q_MHz": -2.09, "η": 0.29}, "C_Q_MHz": {"r²SCAN": -5.09, "LAK": -5.33, "HSE06": -5.2}, "η": {"r²SCAN": 0.64, "LAK": 0.58, "HSE06": 0.67}}, {"nucleus": "⁷¹Ga of atom 6", "is": "a metal with a share of the trapped electrons", "neighbours": "O at 1.82, 1.89 and 2.00 Å; nearest metal Zn at 2.39 Å", "from_the_defect_Å": 3.39, "in_the_perfect_film": "O at 1.77, 1.83, 1.89 and 1.93 Å; nearest metal Ga at 2.73 Å", "moved_from_there_Å": 0.38, "s_electrons_gained_in_r²SCAN": 0.11, "in_the_perfect_film_in_r²SCAN": {"C_Q_MHz": 28.3, "η": 0.92}, "C_Q_MHz": {"r²SCAN": 26.2, "LAK": 27.0, "HSE06": 27.6}, "η": {"r²SCAN": 0.86, "LAK": 0.9, "HSE06": 0.92}}, {"nucleus": "⁶⁷Zn of atom 35", "is": "a metal with a share of the trapped electrons", "neighbours": "O at 1.92, 2.01 and 2.16 Å; nearest metal Ga at 2.39 Å", "from_the_defect_Å": 2.51, "in_the_perfect_film": "O at 1.88, 1.97, 2.02 and 2.07 Å; nearest metal Zn at 2.91 Å", "moved_from_there_Å": 0.26, "s_electrons_gained_in_r²SCAN": 0.08, "in_the_perfect_film_in_r²SCAN": {"C_Q_MHz": -16.1, "η": 0.38}, "C_Q_MHz": {"r²SCAN": -18.8, "LAK": -19.3, "HSE06": -19.8}, "η": {"r²SCAN": 0.72, "LAK": 0.7, "HSE06": 0.69}}], "other_atoms_within_4_Å": {"columns": "the atom (and its neighbours), its distance from the defect in Å, C_Q in MHz in the perfect film in r²SCAN, the same here in r²SCAN, LAK and HSE06, and η here in r²SCAN", "rows": ["O 107 (Zn3) 1.79 4.44 3.52 3.23 3.65 0.87", "Ga 7 (4 O) 2.39 29.7 -19.4 -19.4 -20.2 0.65", "Zn 41 (4 O) 2.50 26.9 -15.2 -15.2 -15.8 0.55", "Zn 15 (4 O) 2.63 -6.6 10.2 10.4 10.5 0.86", "O 132 (GaZn2) 2.93 4.05 3.91 3.59 4.08 0.26", "Zn 27 (3 O) 2.96 51.9 54.3 55.2 55.0 0.28", "Zn 23 (4 O) 3.09 23.5 -20.6 -20.9 -21.4 0.94", "O 122 (Zn4) 3.14 -1.32 1.52 1.47 1.53 0.19", "O 106 (Zn3) 3.15 4.31 4.25 3.80 4.48 0.69", "O 72 (GaZn3, was GaZn2) 3.54 3.53 1.77 1.63 1.82 0.50", "O 101 (GaZn2) 3.58 4.55 5.15 4.72 5.37 0.27", "O 145 (Zn4) 3.58 2.08 1.75 1.64 1.83 0.61", "O 87 (GaZn2) 3.59 -3.60 3.15 2.85 3.35 0.84", "Ga 0 (4 O) 3.73 -12.2 -19.2 -19.2 -20.1 0.51", "O 96 (Ga2Zn) 3.75 5.34 4.88 4.48 5.11 0.82", "O 140 (GaZn3) 3.77 -2.74 1.79 1.63 1.83 0.86", "Zn 64 (4 O) 3.77 -18.6 -19.8 -20.1 -20.9 0.69", "O 146 (Zn5) 3.94 -1.63 1.68 1.56 1.77 0.67", "Zn 25 (4 O) 3.95 -12.5 -9.3 -9.5 -9.8 0.37", "Zn 66 (4 O) 3.97 18.5 -13.7 -13.9 -14.3 0.32", "O 121 (Ga2Zn2) 3.99 2.46 -2.47 -2.30 -2.45 0.56", "Zn 52 (5 O) 4.00 16.6 17.8 18.2 18.3 0.47"]}, "run_times": ["r²SCAN ground state, with core levels and field gradients, in VASP, 2 runs (150 to 151 atoms): 316 to 541 s each on 16 vCPUs (AMD EPYC).", "LAK ground state, with core levels and field gradients, in VASP (151 atoms): 561 s on 16 vCPUs (AMD EPYC).", "HSE06 ground state, with core levels and field gradients, in VASP (151 atoms): 2,157 s on 16 vCPUs (Intel Xeon)."]}